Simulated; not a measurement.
{"material": "amorphous Ge₂₈S₅₂Se₂₀", "family": "infrared chalcogenide glasses", "design": {"base": "S", "second": "Ge", "second_percent": 28, "third": "Se", "third_percent": 20, "fourth": null, "fourth_percent": 0}, "nominal_atomic_percent": {"Ge": 28.0, "S": 52.0, "Se": 20.0}, "method": "One cell of this glass, which learned potentials quenched from the melt and DFT then relaxed. One cell's values scatter about the glass's. The melts were cooled under a load, which was chosen to bring six trial glasses near their measured densities. So fast a quench leaves more disorder than a real glass has, and the composition may really crystallise or unmix. VASP then calculated the cells in r²SCAN+rVV10 at one k-point, without spin. A cell counts as relaxed if no force is over 0.15 eV/Å. A learned potential proposes how the ions follow a strain or a field, and directions in which it slides are pinned. That can leave one cell's modulus a fifth too high. The moduli are Voigt's averages, an upper bound. Neighbours are counted within 0.4 Å of the sum of their covalent radii but not across four-membered rings, and their means are over the atoms. The mean bond length averages each kind of bond's median. The formation energy is from the elements' crystals and molecules, whose runs had their own cutoff and k-meshes, with no correction. The electrons' responses are plain r²SCAN's. The spectrum is of independent electrons on a finer mesh, with the empty bands raised by HSE06's shift. Tauc's line is fitted where α is 100,000 to 400,000 per cm. The index is at 1550 nm, from that spectrum alone. The index leaves out the defects' absorption, below the Tauc gap or under 0.25 eV in r²SCAN. A nearly gapless cell's index can be a fifth from the others'.", "check_against_measurements": {"summary": "Against measurements on chalcogenide films and glasses, this method's mean error, and its root-mean-square error in a change, were: density 3% low and 4% (32 cases, and 1 with no value); Young's modulus 14% low and 20% (32 cases); index 7% high and 11% (18 cases); dielectric constant κ 4% high and 24% (8 cases, and 2 with no value); Tauc gap 22% low and 29% (27 cases). Over amorphous materials of all sorts, they were 1% high and 2% for 50 bond lengths, and 1% high and 13% for 53 coordination numbers. Between like materials the Tauc gap did no better than predicting no change. There were too few cases to judge dielectric constant κ. No formation energy or thermal conductivity was compared.", "properties": {"density": {"bar": "met", "least_change_taken_as_resolved": "10%"}, "Young's modulus": {"bar": "missed, with an error in a change of 20%, against a bar of 13% and 44% for predicting no change", "least_change_taken_as_resolved": "22%"}, "refractive index": {"bar": "missed, with an error in a change of 11%, against a bar of 3.5% and 22% for predicting no change", "least_change_taken_as_resolved": "13%"}, "mean bond length": {"bar": "missed, with an error in a change of 2.7% among films, against a bar of 2% and 22% for predicting no change", "least_change_taken_as_resolved": "4%"}, "mean coordination number": {"bar": "missed, with an error in a change of 13% (15% among films), against a bar of 10% and 69% for predicting no change", "least_change_taken_as_resolved": "17%"}}, "failed": {"Tauc gap, between like materials": "an error in a change of 29%, against a bar of 9% and 24% for predicting no change"}}, "atoms_in_the_cell": {"Ge": 28, "S": 52, "Se": 20}, "density_g_per_cm3": 3.073, "youngs_modulus_gpa": 12.52, "mean_coordination": 2.56, "mean_bond_length_angstrom": 2.26, "formation_energy_ev_per_atom": -0.205, "bulk_modulus_gpa": 8.105, "shear_modulus_gpa": 5.038, "failures": [], "structure_from_the_learned_potential": {"cubic_cell_side_angstrom": 14.137, "positions_angstrom": {"Ge": [[13.917, 13.99, 5.072], [1.913, 7.928, 7.2], [12.388, 8.438, 0.932], [5.161, 4.719, 0.27], [2.507, 13.132, 0.45], [11.932, 6.242, 2.75], [0.359, 2.374, 0.292], [8.713, 7.499, 7.906], [8.522, 1.004, 3.67], [13.245, 2.94, 2.967], [6.566, 8.742, 10.153], [7.696, 1.211, 11.694], [11.88, 10.8, 13.41], [9.766, 13.164, 0.961], [8.254, 2.145, 6.319], [9.689, 10.544, 8.812], [5.633, 7.911, 13.533], [0.579, 10.786, 6.068], [3.178, 13.26, 10.922], [4.144, 10.207, 1.754], [5.603, 14.05, 9.219], [13.095, 3.359, 10.18], [8.728, 6.853, 4.359], [1.319, 13.654, 8.107], [6.994, 12.214, 3.129], [8.224, 10.094, 5.627], [5.591, 7.153, 2.685], [8.15, 3.804, 12.984]], "S": [[4.33, 8.641, 9.917], [9.733, 5.885, 2.601], [8.471, 3.133, 4.316], [13.797, 9.774, 13.996], [13.233, 9.926, 7.512], [1.043, 13.187, 10.266], [8.99, 8.998, 3.847], [5.151, 5.976, 12.56], [9.41, 3.071, 7.986], [1.553, 5.833, 6.453], [0.875, 3.919, 12.807], [4.469, 8.89, 3.542], [6.023, 11.333, 1.302], [4.591, 12.099, 9.624], [10.475, 9.273, 0.1], [6.491, 0.247, 3.195], [9.521, 2.051, 12.678], [4.105, 5.634, 1.995], [1.236, 2.919, 2.261], [7.338, 6.71, 9.486], [1.407, 4.875, 8.246], [0.963, 2.818, 11.091], [12.881, 4.8, 4.165], [1.681, 2.151, 6.046], [6.495, 11.424, 5.138], [3.782, 3.078, 13.738], [12.413, 1.3, 4.281], [9.066, 0.163, 5.685], [12.288, 10.835, 11.157], [13.406, 13.835, 7.26], [12.492, 8.37, 3.17], [9.914, 11.154, 6.658], [1.893, 0.561, 4.79], [7.03, 7.717, 1.112], [12.632, 6.243, 0.623], [7.178, 3.958, 0.862], [11.013, 11.966, 10.029], [11.891, 12.759, 0.407], [10.382, 8.465, 9.048], [3.407, 12.109, 12.82], [6.937, 9.188, 12.301], [4.886, 1.456, 0.151], [11.771, 1.543, 9.944], [2.314, 1.538, 7.927], [9.166, 5.758, 12.705], [1.703, 9.033, 5.277], [2.291, 11.486, 2.04], [5.435, 0.186, 7.016], [6.67, 3.186, 11.432], [7.128, 8.664, 6.877], [6.616, 6.115, 4.359], [9.655, 1.12, 1.755]], "Se": [[10.21, 5.421, 10.818], [12.229, 2.762, 0.842], [2.44, 11.882, 7.011], [4.201, 1.245, 10.632], [7.944, 0.153, 9.581], [12.355, 4.956, 11.746], [8.784, 12.523, 13.033], [3.81, 0.445, 1.754], [11.249, 1.822, 7.842], [7.486, 10.891, 9.58], [0.493, 8.875, 8.859], [6.74, 13.642, 13.075], [4.011, 7.267, 8.188], [5.926, 2.327, 6.902], [9.323, 11.861, 2.879], [13.561, 11.8, 4.249], [13.45, 4.042, 7.943], [9.714, 6.018, 6.358], [0.65, 0.139, 13.603], [3.547, 8.891, 14.028]]}}, "structure_relaxed_by_dft": {"cubic_cell_side_angstrom": 14.183, "positions_angstrom": {"Ge": [[14.003, 14.046, 5.07], [1.873, 7.99, 7.319], [12.377, 8.482, 0.988], [5.205, 4.738, 0.285], [2.518, 13.173, 0.423], [11.969, 6.227, 2.77], [0.386, 2.382, 0.237], [8.725, 7.537, 7.942], [8.548, 1.02, 3.713], [13.268, 2.877, 2.914], [6.583, 8.765, 10.194], [7.69, 1.207, 11.699], [11.844, 10.865, 13.5], [9.81, 13.295, 0.975], [8.256, 2.144, 6.373], [9.733, 10.56, 8.85], [5.702, 7.947, 13.576], [0.632, 10.876, 6.112], [3.186, 13.268, 10.924], [4.188, 10.262, 1.743], [5.641, 14.011, 9.244], [13.133, 3.268, 10.21], [8.756, 6.905, 4.384], [1.349, 13.773, 8.109], [7.046, 12.272, 3.115], [8.276, 10.142, 5.652], [5.63, 7.216, 2.684], [8.158, 3.801, 13.018]], "S": [[4.336, 8.633, 10.046], [9.75, 5.928, 2.623], [8.441, 3.15, 4.365], [13.771, 9.837, 14.078], [13.341, 10.08, 7.603], [1.055, 13.206, 10.256], [9.052, 9.048, 3.867], [5.215, 5.998, 12.613], [9.393, 3.088, 8.054], [1.433, 5.916, 6.558], [0.884, 3.918, 12.795], [4.511, 8.96, 3.544], [6.082, 11.377, 1.287], [4.614, 12.061, 9.681], [10.447, 9.361, 0.218], [6.521, 0.257, 3.191], [9.509, 2.025, 12.72], [4.144, 5.688, 1.994], [1.231, 2.867, 2.244], [7.355, 6.734, 9.525], [1.314, 4.852, 8.294], [1.015, 2.829, 11.074], [12.853, 4.71, 4.155], [1.663, 2.213, 6.069], [6.568, 11.491, 5.139], [3.794, 3.111, 13.787], [12.442, 1.208, 4.198], [9.113, 0.179, 5.727], [12.255, 10.837, 11.234], [13.481, 13.958, 7.267], [12.545, 8.344, 3.234], [9.987, 11.173, 6.69], [1.906, 0.657, 4.783], [7.096, 7.745, 1.117], [12.613, 6.284, 0.625], [7.203, 3.947, 0.874], [11.06, 11.992, 10.056], [11.929, 12.843, 0.408], [10.42, 8.477, 9.097], [3.416, 12.143, 12.842], [6.982, 9.244, 12.331], [4.878, 1.445, 0.05], [11.754, 1.475, 10.011], [2.381, 1.588, 7.931], [9.199, 5.738, 12.678], [1.744, 9.087, 5.369], [2.322, 11.523, 2.027], [5.49, 0.069, 7.026], [6.653, 3.189, 11.479], [7.151, 8.717, 6.902], [6.641, 6.176, 4.371], [9.68, 1.191, 1.795]], "Se": [[10.248, 5.316, 10.807], [12.284, 2.763, 0.764], [2.492, 12.042, 6.96], [4.226, 1.2, 10.604], [7.975, 0.15, 9.591], [12.38, 4.862, 11.788], [8.828, 12.615, 13.102], [3.883, 0.401, 1.697], [11.222, 1.788, 7.918], [7.523, 10.912, 9.601], [0.587, 9.106, 8.967], [6.742, 13.639, 13.051], [3.944, 7.291, 8.318], [5.896, 2.208, 6.868], [9.383, 11.973, 2.887], [13.638, 11.844, 4.275], [13.427, 3.908, 7.95], [9.713, 6.044, 6.387], [0.696, 0.159, 13.568], [3.614, 8.922, 14.071]]}}, "run_times": ["melt and quench on a learned NEP in LAMMPS, and an anneal on PET-MAD-S 1.6, 6 runs (100 atoms): 1,096 to 1,545 s each on 4 vCPUs (AMD EPYC).", "r²SCAN+rVV10 relaxation in VASP, 6 runs (100 atoms): 258 to 1,196 s each on 16 vCPUs (AMD EPYC, Intel Xeon).", "r²SCAN response to a field in VASP, 4 runs (100 atoms): 1,238 to 3,113 s each on 16 vCPUs (AMD EPYC, Intel Xeon).", "r²SCAN+rVV10 force constants in VASP, 4 runs (100 atoms): 460 to 1,456 s each on 16 vCPUs (AMD EPYC, Intel Xeon).", "r²SCAN+rVV10 elastic constants in VASP, 6 runs (100 atoms): 775 to 1,374 s each on 16 vCPUs (AMD EPYC, Intel Xeon).", "HSE06 levels in VASP, 4 runs (100 atoms): 206 to 233 s each on 16 vCPUs (AMD EPYC, Intel Xeon).", "r²SCAN optical spectrum in VASP, 4 runs (100 atoms): 501 to 783 s each on 16 vCPUs (AMD EPYC, Intel Xeon)."]}